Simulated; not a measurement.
{"formula": "MnZr2S4", "space_group": "Cm", "property": "Bader charges", "method": {"name": "r²SCAN, with Bader's analysis of the density", "program": "our DFT code", "known_error": "In our tests on over 100 crystals, our DFT code's and VASP's mean charges of an element differed by 0.01 e in the median, and by about 0.3 e at most, in perchlorates, where our DFT code's match a calculation with all the electrons."}, "notes": ["Sites are numbered by element in the order of the structure's list, and are given only where an element's atoms differ by 0.05 e or more.", "A Bader charge is not an oxidation state: in a salt it's usually smaller, and in an alloy it also counts how the atoms share the space.", "Our own script averages the atoms' charges, and gives any maximum of the density on a bond between two like atoms of a non-metal or metalloid to those atoms.", "Electrons between the atoms, as in an electride, count as an atom's unless the density has a maximum there.", "The remaining notes are on the crystal's structure and ground state.", "Without a U, r²SCAN can turn an insulating sulfide or selenide with moments into a metal, as r²SCAN did GaV₄S₈ in our tests, though most such metals had no gap in HSE06 either.", "r²SCAN can give a metal moments that are too large, or that the real one lacks, and can choose the wrong order."], "caution": "The crystal's structure or ground state is in some doubt; see the notes after the results.", "structure": {"cell": {"a": 13.911, "b": 3.722, "c": 6.355, "beta": 117.37}, "sites": [["Mn", "2a", 0, 0, 0], ["Zr", "2a", 0.193, 0, 0.5164], ["Zr", "2a", 0.6915, 0, 0.0423], ["S", "2a", 0.0749, 0, 0.7413], ["S", "2a", 0.3133, 0, 0.3155], ["S", "2a", 0.5649, 0, 0.249], ["S", "2a", 0.8092, 0, 0.8107]], "relaxed_in": "r²SCAN", "starting_structure": "a guess, made by putting other elements into another crystal's structure, and relaxing or resizing it with learned potentials"}, "values": {"mean_charges_e": {"Mn": 1.04, "Zr": 1.97, "S": -1.25}, "charges_of_unlike_sites_e": {"S1": -1.23, "S2": -1.16, "S3": -1.36, "S4": -1.23}, "mean_basin_volumes_Å3": {"Mn": 13.0, "Zr": 13.1, "S": 26.7}}, "ground_state": {"method": "r²SCAN", "program": "our DFT code", "energy_above_hull_meV_per_atom": 71, "magnetic_order": "ferrimagnetic", "kind_of_order_is_decided_in_this_method": false}, "notes_on_the_results": {"notes": ["The remaining notes are on the crystal's structure and ground state.", "Another structure of this formula, one from Alexandria in space group C2/m, lies 40 meV per atom below the crystal.", "The magnetic order is undecided, since the lowest states are too close to rank with confidence."]}, "run_times": {"this_property": ["Our DFT code, r²SCAN single point with Bader charges (7 atoms, 768 k-points, spin-polarised): 41 s on 16 vCPUs (AMD EPYC)."]}}